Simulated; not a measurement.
{"formula": "C9H14N4O", "space_group": "P-1", "property": "effective masses", "method": {"name": "r²SCAN+rVV10 without spin–orbit coupling or phonons, as the bare bands' conductivity masses, averaged over each edge's carriers at 300 K", "program": "The DFT code and BoltzTraP2 26.3.1"}, "notes": ["A carrier's mass is the harmonic mean over directions.", "The distance to the next band is the least at one k-point, among the states within 0.1 eV of the edge.", "Values are capped at 50 mₑ. A heavier mass is only rough, and the interpolation's noise can make it far too light.", "Coordinates of k are in the reciprocal axes of the conventional cell.", "The remaining notes are on the crystal's structure and ground state.", "In a crystal of molecules, the gap in r²SCAN+rVV10 was typically 35 to 45% narrower than by G₀W₀ in our tests."], "structure": {"cell": {"a": 6.325, "b": 8.109, "c": 9.042, "alpha": 105.7, "beta": 91.21, "gamma": 93.62}, "sites": [["C", "2i", -0.0132, 0.3457, 0.1416], ["C", "2i", 0.05, 0.422, 0.3142], ["C", "2i", 0.2062, 0.1124, 0.1244], ["C", "2i", 0.2518, 0.025, 0.6669], ["C", "2i", 0.278, 0.3802, 0.3413], ["C", "2i", 0.2792, 0.1829, 0.2966], ["C", "2i", 0.3489, 0.3675, 0.0683], ["C", "2i", 0.4244, 0.4523, 0.2376], ["C", "2i", 0.484, 0.1172, 0.3288], ["H", "2i", -0.0149, 0.1432, 0.6484], ["H", "2i", 0.056, 0.6323, 0.6145], ["H", "2i", 0.0488, 0.5526, 0.9113], ["H", "2i", 0.039, 0.561, 0.3486], ["H", "2i", 0.0647, 0.0254, 0.1135], ["H", "2i", 0.1135, 0.1952, 0.8319], ["H", "2i", 0.1542, 0.7437, 0.8747], ["H", "2i", 0.1654, 0.1364, 0.3688], ["H", "2i", 0.312, 0.4645, 0.0101], ["H", "2i", 0.3295, 0.0415, 0.058], ["H", "2i", 0.3275, 0.4335, 0.4622], ["H", "2i", 0.4197, 0.5918, 0.2668], ["H", "2i", 0.4112, 0.5734, 0.7423], ["H", "2i", 0.4693, 0.2912, 0.0025], ["O", "2i", 0.4165, 0.8138, 0.5345], ["N", "2i", 0.12, 0.1516, 0.7142], ["N", "2i", 0.1573, 0.2513, 0.0569], ["N", "2i", 0.2354, 0.9093, 0.5315], ["N", "2i", 0.423, 0.0102, 0.7579]], "relaxed_in": "r²SCAN+rVV10", "starting_structure": "a measured one from the Crystallography Open Database"}, "values": {"electron_mass_mₑ": 8.9, "electron_masses_by_direction_mₑ": {"at 6° from a": 4.1, "at 11° from b": 13, "at 3° from the normal to the ab plane": "over 50"}, "electron_density_of_states_mass_mₑ": 10, "effective_density_of_conduction_states_at_300_K_per_cm3": 7.9e+20, "conduction_bottom_at": "near k = (0.13, 0.28, −0.44)", "distance_to_the_next_conduction_band_eV": 0.0, "hole_mass_mₑ": 14, "hole_masses_by_direction_mₑ": {"at 20° from the normal to the ab plane": 7.8, "at 24° from [11−1]": 17, "at 2° from [1−10]": 33}, "hole_density_of_states_mass_mₑ": 13, "effective_density_of_valence_states_at_300_K_per_cm3": 1.1e+21, "valence_top_at": "near k = (0.41, −0.53, 0.25)", "distance_to_the_next_valence_band_eV": 0.01}, "ground_state": {"method": "r²SCAN+rVV10", "program": "dft", "energy_above_hull_meV_per_atom": 208, "magnetic_order": "none"}, "notes_on_the_results": {"notes": ["Electrons, whose edge lies at a point near k = (0.13, 0.28, −0.44): 4.14 mₑ at 6° from a, 13.4 at 11° from b and 52 at 3° from the normal to the ab plane, with a harmonic mean of 8.94. Their density-of-states mass, with all bands and valleys, is 9.95 mₑ. At the edge's own wavevector, the next band lies 0.19 eV higher. Among the states within 0.1 eV of the edge, that vertical distance falls to zero.", "The remaining notes are on the crystal's structure and ground state.", "Its volume ends 8% smaller than in the measured structure from which it began. The calculation leaves out thermal and zero-point expansion."], "on_the_method": {"known_error": "We have no test on crystals of molecules or on bands as narrow as its electrons' and holes', whose masses depend strongly on the functional, and whose real carriers often hop as small polarons."}}, "run_times": {"this_property": ["r²SCAN+rVV10 single point with band energies, 6 runs (56 atoms, 24 k-points): from 6 s (bands at 2 k-points) to 31 s (bands at 320 k-points) on 16 vCPUs (AMD EPYC), summing to 2.3 min.", "BoltzTraP2, band interpolation and Boltzmann transport (56 atoms, 6 bands, 593 irreducible k-points): 5 s on 4 vCPUs (AMD EPYC).", "Together these used 37 vCPU-minutes."]}}